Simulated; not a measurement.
{"formula": "Ca5Bi2As2", "space_group": "Cmce", "property": "electric field gradients and quadrupole couplings", "method": {"name": "r²SCAN+rVV10", "program": "dft", "known_error": "In our tests on 74 crystals, 83 quadrupole couplings of various elements lay typically 10% from the measured ones, and within 25% four times in five, though small ones can be far off."}, "notes": ["The gradients are for atoms at rest. Vzz is the tensor's principal value of largest size. A coupling is the size of eQVzz/h, for the isotope's tabulated quadrupole moment Q (Stone, IAEA, INDC(NDS)-0833, 2021, and for Bi arXiv:2503.19488). A site's number counts its element's sites in the structure's order. The gradients are calculated with harder PAW data than usual, which can change the gradients at elements other than Bi by about a tenth.", "Spin–orbit coupling is left out, which can move the gradients at and beside Bi. In our tests it moved some heavy elements' by next to nothing, and Bi's in Bi₂Se₃ by over half."], "caution": "Some of these results are doubtful; see the notes after them.", "values": {"sites": {"Ca1": {"Vzz_1e21_V_per_m2": 1.99, "asymmetry": 0.46, "isotope": "43Ca", "quadrupole_coupling_size_MHz": 1.96, "highest_NQR_line_MHz": 0.412}, "Ca2": {"Vzz_1e21_V_per_m2": -2.5, "asymmetry": 0.18, "isotope": "43Ca", "quadrupole_coupling_size_MHz": 2.46, "highest_NQR_line_MHz": 0.526}, "Bi": {"Vzz_1e21_V_per_m2": -65.3, "asymmetry": 0.85, "Vzz_axis": "along a (towards a neighbouring Ca)", "isotope": "209Bi", "quadrupole_coupling_size_MHz": 667, "highest_NQR_line_MHz": 104}, "As": {"Vzz_1e21_V_per_m2": -2.79, "asymmetry": 0.77, "isotope": "75As", "quadrupole_coupling_size_MHz": 21.0, "highest_NQR_line_MHz": 11.5}}}, "structure": {"cell": {"a": 15.79, "b": 8.173, "c": 8.028}, "sites": [["Ca", "4a", 0, 0, 0], ["Ca", "16g", 0.1187, 0.1546, 0.3477], ["Bi", "8d", 0.2143, 0, 0], ["As", "8f", 0, 0.1545, 0.6564]], "relaxed_in": "r²SCAN+rVV10", "starting_structure": "a calculated one from the Alexandria database"}, "ground_state": {"method": "r²SCAN+rVV10", "program": "dft", "energy_above_hull_meV_per_atom": 44, "magnetic_order": "none"}, "notes_on_the_results": {"notes": ["By Löwdin's projections, Bi's p orbital along the axis of Vzz holds 1.46 electrons, and the two across it 1.22 each on average. These counts move charge from anions to cations, so they compare only between sites with like neighbours, and to about 0.03 electron. In our tests such counts followed large changes of a gradient, but not always those of about 10%.", "At Ca1, Ca2 and As, a coarser mesh of k-points may change the gradient by up to a quarter, or by 0.04 × 10²¹ V/m² where it is small.", "Where the asymmetry is near 1, Vzz's sign and axis say little."]}, "run_times": {"this_property": ["r²SCAN+rVV10 single point with electric field gradients, 2 runs (18 atoms, 800 eV cutoff): 64 s (200 k-points) and 2.1 min (360 k-points) on 16 vCPUs (Intel Xeon).", "r²SCAN+rVV10 single point (18 atoms, 200 k-points): 46 s on 16 vCPUs (Intel Xeon).", "Together these used 63 vCPU-minutes."]}}